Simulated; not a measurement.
{"formula": "Zn8TeSe7", "space_group": "F-43m", "property": "relaxed structure and formation energy", "method": {"name": "r²SCAN", "program": "dft", "known_error": "On compounds other than oxides and halides in our tests, it missed measured formation enthalpies by 0.06 eV per atom and volumes by 1.6% on average. Its competing phases and elements may have used one too. Put on one zero, their energies agreed within 0.13 meV per atom in nine of ten, but about one magnetic run in fifty ended in another state."}, "notes": ["A learned potential took the relaxation's first steps, and DFT finished it. No distortion of lower symmetry was looked for, except any that an order of spins or orbitals brings, so the crystal may be unstable against one.", "The values with spin–orbit coupling rest on a further run, with no atom moved. All the others leave it out.", "The hull is built from a list of measured and predicted phases of these elements, in the same method. Most of those were relaxed by a learned potential and then loosely by DFT, which in a few left the potential's cell as it was.", "A label such as Zn1 counts that element's sites, in the structure's order.", "The formation energy is relative to hcp Zn, trigonal Te and trigonal Se.", "Our list of phases has no other structure of this formula, so none was compared.", "The gap in r²SCAN is typically 20 to 30% too narrow, by our tests.", "With spin–orbit coupling a gap in r²SCAN is usually too narrow, so it needn't be nearer the real one than the gap without."], "caution": "Some of these results are doubtful; see the notes after them.", "structure": {"cell": {"a": 11.449}, "sites": [["Zn", "16e", 0.1299, 0.1299, 0.1299], ["Zn", "16e", 0.6247, 0.6247, 0.6247], ["Te", "4a", 0, 0, 0], ["Se", "4b", 0.5, 0.5, 0.5], ["Se", "24g", 0.5005, 0.25, 0.25]], "relaxed_in": "r²SCAN", "before_relaxation": {"source": "an ordered model of a disordered alloy, made by putting other elements into a structure from the Materials Project or the Crystallography Open Database and relaxing it with the learned potential PET-OMat", "space_group": "F-43m", "cell": {"a": 11.597}, "sites": [["Zn", "16e", 0.1297, 0.1297, 0.1297], ["Zn", "16e", 0.6246, 0.6246, 0.6246], ["Te", "4a", 0, 0, 0], ["Se", "4b", 0.5, 0.5, 0.5], ["Se", "24g", 0.5004, 0.25, 0.25]]}}, "values": {"formation_energy_eV_per_atom": -0.802, "energy_above_hull_meV_per_atom": 13, "cohesive_energy_eV_per_atom": 2.79, "band_gap_eV": 1.6, "density_g_per_cm3": 5.33, "volume_Å3_per_atom": 23.45, "magnetic_order": "none", "formation_energy_with_spin_orbit_eV_per_atom": -0.799, "band_gap_with_spin_orbit_eV": 1.44, "dimensions_of_bonding": 3, "is_polar": false, "nearest_neighbours_Å": {"Zn–Se": 2.45, "Zn–Te": 2.58}, "neighbours": {"Zn1": "3 Se at 2.45 Å and 1 Te at 2.58 Å [ZnSe₃Te tetrahedron]", "Zn2": "4 Se (1 at 2.47 and 3 at 2.48 Å) [ZnSe₄ tetrahedron]", "Te": "4 Zn at 2.58 Å", "Se1": "4 Zn at 2.47 Å", "Se2": "4 Zn (2 at 2.45 and 2 at 2.48 Å)"}, "shortest_distances_of_other_pairs_Å": {"Zn–Zn": 3.89}, "lowest_mixture_of_other_formulas": [{"formula": "ZnSe", "space_group": "F-43m", "share_of_atoms": 0.875, "formation_energy_eV_per_atom": -0.851, "structure_is_from": "the Materials Project"}, {"formula": "ZnTe", "space_group": "F-43m", "share_of_atoms": 0.125, "formation_energy_eV_per_atom": -0.568, "structure_is_from": "the Materials Project"}], "energy_above_that_mixture_meV_per_atom": 13}, "notes_on_the_results": {"notes": ["Through its 1 Te and 3 Se, Zn1 shares corners with 12 Zn (Zn–Se/Te–Zn 105 to 110°). Through its 4 Se, Zn2 shares corners with 12 Zn (Zn–Se–Zn 109 to 110°).", "No moments survive from a start with parallel spins.", "Whether the band gap is direct is left open, since the calculated cell is nearly 8 copies of a smaller one, whose bands it folds together."]}, "run_times": {"relaxation_and_ground_state": ["The learned potential PET-MAD, first guess at the structure, which DFT may not use (16 atoms): 15 s on 4 vCPUs (AMD EPYC).", "r²SCAN single point, 3 runs (16 atoms): from 6 s (16 k-points) to 19 s (5×5×5 k-mesh) on 4 vCPUs (AMD EPYC), summing to 43 s.", "r²SCAN relaxation (16 atoms, 3×3×3 k-mesh, 3 steps): 15 s on 4 vCPUs (AMD EPYC).", "r²SCAN single point with band energies, 2 runs (16 atoms, 3×3×3 k-mesh): 10 s (bands at 2 k-points) and 23 s (bands at 22 k-points) on 4 vCPUs (AMD EPYC).", "r²SCAN+SOC single point with band energies, 2 runs (16 atoms, 16 k-points): 12 s (with a search for the band edges over many further k-points) and 14 s (bands at 6 k-points) on 16 vCPUs (AMD EPYC).", "Together these used 14 vCPU-minutes."]}}